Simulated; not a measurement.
{"material": "amorphous Y₀.₉Nb₀.₁O₁.₆ on monolayer WSe₂", "family": "amorphous insulators on monolayer channels", "design": {"channel": "WSe2", "host": "Y", "guest": "Nb", "share": 0.1, "nitrogen": 0}, "what": "one periodic stack of amorphous Y₀.₉Nb₀.₁O₁.₆ and monolayer WSe₂, with two interfaces", "formula": "Nb4W12Y40H8O74Se24", "method": "A stack is periodic, with one perfect trigonal prismatic sheet of 12 formula units between the two faces of a film of the insulator. The film was melted and quenched alone by the learned potential PET-MAD, with every mass set to 25 u, and four hydrogens on each face, which extra anions balance (two H₂O in an oxide). Restraints kept it within 21 Å, the anions apart, and each hydrogen on an anion near its face. That potential, with D3's dispersion, laid the sheet on the film and set the stack's height. Then r²SCAN+rVV10 relaxed its atoms for up to about eight steps at Γ, and r²SCAN at one other k-point lined up the sheet and the film's middle by the potentials at their atoms. The insulator's edges are medians over 6 cells of the glass alone, which PET-MAD quenched and r²SCAN relaxed. They are from PBE0 with 1/ε∞ of exact exchange, in one snapshot of PET-MAD's zero-point and 300 K vibrations. The sheet is cut from the 2H crystal, as r²SCAN+rVV10 relaxes that. Its edges are the free sheet's in HSE06, each moved as spin–orbit coupling moves r²SCAN's. The code is our DFT code, but for the crystal, the spin–orbit shifts and the glass's ε∞, which are VASP's.", "check_against_measurements": {"summary": "This method failed its check, against 20 barriers for holes by photoemission on MoS₂ and WS₂ of one or more layers. A change of insulator was 1.31 eV off (root mean square), where 0.5 was allowed and predicting no change gives 1.28. The values were 1.0 eV off, and the worst, one each of TiO₂ and ZnO, 2.5 eV. Three changes of channel on silica were 0.95 eV off, against 0.57. Six conduction edges by internal photoemission were from 0.4 eV too low to 1.4 eV too high. These figures are from before hydrogen was tethered to the anions in the melt. The channel's gap, which the barrier for electrons subtracts, is unchecked, as are the density, the permittivity and the bonds.", "properties": {}}, "caveats": ["The barriers rest on the dipoles of the film's faces, which the potential and the assumed amount of hydrogen set, and the standard errors leave that out. The potential feels no long-range field, and nothing keeps a film unpolarised. So a stack's barriers are for the film's middle, between faces whose own can differ by 2 eV. An insulator that is grown on a sheet may meet it quite differently, and its screening of the sheet's gap isn't included.", "A stack has a gap if r²SCAN gives it over 0.3 eV at its one k-point. The others are averaged in, and the mean is unsound if they are the majority.", "By our own rule, a cell is partly crystallised if its cations' strongest Bragg peak is over half a perfect crystal's. Glassy ones have 0.15 to 0.4 of it, and some lie between.", "The hybrid's gaps of these glasses can miss those of real films by about 2 eV either way. Silica's is 9.9 eV against a measured 8.9 (Afanas'ev and Stesmans, 2000).", "The quick quench leaves defects in some films, such as molecules of water, or silicon with under four anions."], "this_stack": {"electron_barrier_ev": 3.132, "hole_barrier_ev": 0.804, "r2scan_gap_at_one_k_point_ev": 1.026}, "mean_of_all_stacks": {"electron_barrier_ev": 2.531, "hole_barrier_ev": 1.403, "percent_with_a_gap": 100.0}, "partly_crystallised": false, "strongest_bragg_peak_of_the_cations": 0.37, "closest_pair_across_without_hydrogen": {"atoms": "Se–O", "angstrom": 2.95}, "hydrogens_on_no_anion": 0, "oxygens_with_two_or_more_hydrogens": 0, "quench_ps": 14.1, "structure_from_learned_potential": {"lattice_angstrom": [[11.424, 0.0, 0.0], [-5.712, 9.894, 0.0], [0.0, 0.0, 23.915]], "sites_fractional": [["W", 0.1615, 0.6553, 0.0688], ["Se", 0.8285, 0.3243, 1.0], ["Se", 0.8295, 0.3229, 0.1389], ["W", 0.3288, 0.9897, 0.0683], ["Se", 0.9947, 0.6553, 0.9996], ["Se", 0.9962, 0.6565, 0.139], ["W", 0.1629, 0.1577, 0.0678], ["Se", 0.8286, 0.8206, 0.0007], ["Se", 0.8297, 0.8228, 0.1394], ["W", 0.3278, 0.4887, 0.069], ["Se", 0.9927, 0.154, 0.9991], ["Se", 0.9959, 0.1559, 0.137], ["W", 0.494, 0.8232, 0.0695], ["Se", 0.1623, 0.4894, 0.9989], ["Se", 0.1607, 0.4884, 0.1382], ["W", 0.4953, 0.3235, 0.0692], ["Se", 0.1611, 0.9888, 0.9988], ["Se", 0.1619, 0.9914, 0.1368], ["W", 0.6637, 0.6552, 0.0705], ["Se", 0.33, 0.3244, 0.9985], ["Se", 0.328, 0.3229, 0.1386], ["W", 0.8279, 0.988, 0.0694], ["Se", 0.4981, 0.6577, 0.0019], ["Se", 0.4953, 0.6563, 0.1387], ["W", 0.6609, 0.1589, 0.0695], ["Se", 0.3286, 0.8218, 0.9987], ["Se", 0.3275, 0.8222, 0.1382], ["W", 0.8284, 0.49, 0.0698], ["Se", 0.4955, 0.1573, 0.9991], ["Se", 0.4928, 0.1558, 0.1388], ["W", 0.9951, 0.8218, 0.0692], ["Se", 0.6628, 0.49, 1.0], ["Se", 0.6614, 0.4877, 0.14], ["W", 0.9954, 0.323, 0.0684], ["Se", 0.6605, 0.9911, 0.0015], ["Se", 0.6605, 0.9913, 0.1379], ["O", 0.5513, 0.2543, 0.5262], ["Nb", 0.7035, 0.0518, 0.6361], ["O", 0.1601, 0.1469, 0.7979], ["O", 0.3238, 0.9701, 0.3599], ["Y", 0.9938, 0.3728, 0.8219], ["Y", 0.5214, 0.9661, 0.3955], ["Y", 0.9646, 0.2695, 0.5628], ["Y", 0.3292, 0.1277, 0.7691], ["O", 0.3754, 0.9225, 0.466], ["O", 0.8577, 0.3429, 0.3347], ["O", 0.7437, 0.7859, 0.4199], ["O", 0.9805, 0.9327, 0.321], ["O", 0.5304, 0.9993, 0.3007], ["Y", 0.3173, 0.6897, 0.8277], ["O", 0.8612, 0.6249, 0.5396], ["Y", 0.4277, 0.135, 0.296], ["O", 0.7446, 0.8847, 0.6567], ["O", 0.6125, 0.527, 0.4922], ["Y", 0.5317, 0.6658, 0.4639], ["Y", 0.1606, 0.8487, 0.6656], ["O", 0.2414, 0.3509, 0.6862], ["O", 0.1557, 0.6936, 0.515], ["O", 0.8078, 0.178, 0.875], ["O", 0.7565, 0.0127, 0.3654], ["Y", 0.0738, 0.4591, 0.3156], ["Y", 0.7597, 0.8274, 0.3282], ["Y", 0.9563, 0.0664, 0.8481], ["O", 0.1759, 0.6782, 0.637], ["O", 0.6085, 0.1354, 0.614], ["O", 0.3471, 0.935, 0.5769], ["O", 0.6378, 0.2612, 0.2671], ["O", 0.6079, 0.6831, 0.7522], ["O", 0.3123, 0.7381, 0.7427], ["Y", 0.746, 0.1396, 0.2901], ["Y", 0.4924, 0.4814, 0.7011], ["O", 0.0912, 0.2831, 0.8748], ["O", 0.5276, 0.1799, 0.8112], ["Y", 0.9988, 0.5708, 0.5738], ["O", 0.6871, 0.1458, 0.445], ["Y", 0.5633, 0.0519, 0.5205], ["Y", 0.0434, 0.1796, 0.711], ["Y", 0.1156, 0.8526, 0.3401], ["O", 0.8974, 0.1519, 0.7815], ["O", 0.5406, 0.863, 0.6113], ["O", 0.8895, 0.1763, 0.651], ["O", 0.4658, 0.3586, 0.6232], ["Nb", 0.6181, 0.7344, 0.6012], ["O", 0.6502, 0.5946, 0.3066], ["O", 0.2338, 0.4887, 0.7928], ["Y", 0.4825, 0.3383, 0.4523], ["O", 0.8614, 0.8615, 0.804], ["O", 0.1503, 0.4613, 0.5925], ["O", 0.9842, 0.236, 0.2687], ["O", 0.9741, 0.7101, 0.7127], ["O", 0.3205, 0.0601, 0.6882], ["O", 0.7925, 0.3732, 0.8022], ["O", 0.2979, 0.2317, 0.2833], ["O", 0.0104, 0.9832, 0.6836], ["O", 0.5454, 0.863, 0.8144], ["O", 0.105, 0.593, 0.8606], ["Y", 0.7975, 0.9936, 0.4577], ["O", 0.9027, 0.3923, 0.5206], ["O", 0.4364, 0.3448, 0.7814], ["Y", 0.2165, 0.4182, 0.4337], ["O", 0.3333, 0.5855, 0.2651], ["O", 0.0984, 0.1759, 0.5755], ["O", 0.0765, 0.4872, 0.4066], ["O", 0.1431, 0.6782, 0.3187], ["O", 0.7687, 0.9122, 0.8957], ["O", 0.6371, 0.0292, 0.7131], ["O", 0.4634, 0.6183, 0.5579], ["Y", 0.3261, 0.7197, 0.5638], ["O", 0.6735, 0.6242, 0.6393], ["Y", 0.8377, 0.7925, 0.719], ["O", 0.7357, 0.9391, 0.2554], ["O", 0.4065, 0.755, 0.3687], ["Y", 0.2835, 0.3646, 0.8392], ["Y", 0.6603, 0.7336, 0.8392], ["Y", 0.1103, 0.1611, 0.3234], ["O", 0.2979, 0.3451, 0.5019], ["Y", 0.2075, 0.5367, 0.693], ["Nb", 0.6313, 0.3855, 0.8055], ["Y", 0.4097, 0.1431, 0.6023], ["O", 0.7762, 0.4836, 0.4115], ["O", 0.0112, 0.2224, 0.4739], ["Y", 0.8741, 0.4919, 0.7124], ["Y", 0.5195, 0.8055, 0.7178], ["O", 0.2562, 0.9273, 0.2555], ["Y", 0.8578, 0.3535, 0.4331], ["O", 0.2744, 0.1134, 0.5223], ["O", 0.1864, 0.172, 0.4137], ["O", 0.51, 0.3109, 0.3591], ["Y", 0.1815, 0.8934, 0.5094], ["O", 0.9963, 0.9677, 0.4955], ["Y", 0.6734, 0.4568, 0.5725], ["Y", 0.356, 0.7948, 0.2875], ["O", 0.7709, 0.0664, 0.5553], ["Y", 0.7107, 0.4343, 0.3239], ["Y", 0.2225, 0.7066, 0.4244], ["Y", 0.836, 0.6706, 0.4577], ["Y", 0.4206, 0.4502, 0.319], ["Nb", 0.1423, 0.1501, 0.4908], ["O", 0.6514, 0.5162, 0.855], ["O", 0.3182, 0.6157, 0.4742], ["Y", 0.6707, 0.0905, 0.8011], ["O", 0.823, 0.4462, 0.629], ["O", 0.0599, 0.7803, 0.4262], ["O", 0.7422, 0.8071, 0.5449], ["O", 0.1967, 0.3762, 0.3433], ["O", 0.0107, 0.4174, 0.7311], ["Y", 0.947, 0.9532, 0.5924], ["Y", 0.2989, 0.3956, 0.5908], ["O", 0.6752, 0.4717, 0.7362], ["O", 0.4279, 0.6185, 0.6643], ["O", 0.0684, 0.8599, 0.5909], ["O", 0.5855, 0.8825, 0.474], ["O", 0.4273, 0.5895, 0.8735], ["O", 0.4305, 0.4868, 0.4066], ["H", 0.7596, 0.9218, 0.2191], ["H", 0.3344, 0.5675, 0.2258], ["H", 0.2174, 0.9204, 0.2191], ["H", 0.9981, 0.2218, 0.2299], ["H", 0.4372, 0.5974, 0.9139], ["H", 0.0616, 0.6215, 0.8875], ["H", 0.7904, 0.1976, 0.9122], ["H", 0.725, 0.9517, 0.9164]]}, "structure_after_r2scan": {"lattice_angstrom": [[11.424, 0.0, 0.0], [-5.712, 9.894, 0.0], [0.0, 0.0, 23.915]], "sites_fractional": [["W", 0.1248, 0.6169, 0.0716], ["Se", 0.7906, 0.2856, 0.0029], ["Se", 0.7922, 0.2835, 0.1424], ["W", 0.2917, 0.9513, 0.0712], ["Se", 0.957, 0.6162, 0.0022], ["Se", 0.9589, 0.6183, 0.1422], ["W", 0.1264, 0.1194, 0.07], ["Se", 0.7906, 0.7819, 0.0021], ["Se", 0.7924, 0.784, 0.1424], ["W", 0.2897, 0.4495, 0.0715], ["Se", 0.9566, 0.1168, 0.0013], ["Se", 0.9594, 0.1173, 0.1395], ["W", 0.4579, 0.786, 0.0719], ["Se", 0.1246, 0.4513, 0.0009], ["Se", 0.124, 0.4504, 0.1415], ["W", 0.4585, 0.2853, 0.0722], ["Se", 0.1242, 0.9499, 0.001], ["Se", 0.1237, 0.9527, 0.1396], ["W", 0.6275, 0.6163, 0.073], ["Se", 0.2939, 0.2863, 0.0007], ["Se", 0.2903, 0.284, 0.1415], ["W", 0.7898, 0.9488, 0.0715], ["Se", 0.4604, 0.6184, 0.0045], ["Se", 0.4589, 0.6175, 0.1409], ["W", 0.6243, 0.1179, 0.0723], ["Se", 0.2911, 0.7838, 0.0015], ["Se", 0.2911, 0.7845, 0.1415], ["W", 0.7907, 0.4507, 0.0731], ["Se", 0.4588, 0.1189, 0.002], ["Se", 0.4574, 0.1177, 0.142], ["W", 0.9572, 0.7834, 0.0716], ["Se", 0.6258, 0.4508, 0.0024], ["Se", 0.6243, 0.4493, 0.1436], ["W", 0.9586, 0.2852, 0.0711], ["Se", 0.6239, 0.9518, 0.0023], ["Se", 0.6237, 0.951, 0.1417], ["O", 0.563, 0.2673, 0.5256], ["Nb", 0.7138, 0.0617, 0.6341], ["O", 0.1706, 0.1589, 0.7966], ["O", 0.3341, 0.9706, 0.3578], ["Y", 0.0065, 0.3837, 0.8197], ["Y", 0.5324, 0.9741, 0.3952], ["Y", 0.9758, 0.2807, 0.5624], ["Y", 0.3392, 0.1393, 0.767], ["O", 0.3862, 0.9339, 0.4652], ["O", 0.8664, 0.3552, 0.3343], ["O", 0.7538, 0.798, 0.4189], ["O", 0.9866, 0.9423, 0.3187], ["O", 0.5422, 0.0093, 0.2997], ["Y", 0.3306, 0.6997, 0.8256], ["O", 0.8734, 0.6376, 0.5393], ["Y", 0.4377, 0.1455, 0.297], ["O", 0.7537, 0.8935, 0.6567], ["O", 0.6236, 0.54, 0.4925], ["Y", 0.541, 0.6763, 0.4634], ["Y", 0.1722, 0.8605, 0.6643], ["O", 0.2558, 0.3625, 0.686], ["O", 0.167, 0.7055, 0.5148], ["O", 0.8176, 0.1787, 0.8747], ["O", 0.7678, 0.0246, 0.3652], ["Y", 0.0847, 0.4727, 0.3158], ["Y", 0.767, 0.8392, 0.328], ["Y", 0.9667, 0.0771, 0.846], ["O", 0.1886, 0.6903, 0.6359], ["O", 0.6196, 0.1464, 0.6128], ["O", 0.3582, 0.9468, 0.5762], ["O", 0.6452, 0.2726, 0.2658], ["O", 0.6207, 0.6928, 0.7517], ["O", 0.3274, 0.7497, 0.7418], ["Y", 0.7574, 0.1516, 0.2918], ["Y", 0.5048, 0.4926, 0.7], ["O", 0.1031, 0.2933, 0.8748], ["O", 0.5345, 0.1881, 0.8104], ["Y", 0.0102, 0.5821, 0.5732], ["O", 0.6969, 0.1567, 0.4437], ["Y", 0.5725, 0.0631, 0.519], ["Y", 0.0558, 0.1908, 0.7093], ["Y", 0.1228, 0.8652, 0.3413], ["O", 0.9111, 0.166, 0.7801], ["O", 0.5531, 0.875, 0.6101], ["O", 0.901, 0.1835, 0.6494], ["O", 0.478, 0.3705, 0.6224], ["Nb", 0.6291, 0.7446, 0.6005], ["O", 0.6565, 0.6045, 0.3065], ["O", 0.2431, 0.4979, 0.7915], ["Y", 0.4933, 0.3502, 0.4528], ["O", 0.873, 0.8728, 0.8026], ["O", 0.1614, 0.4709, 0.593], ["O", 0.9939, 0.2498, 0.2677], ["O", 0.9853, 0.7196, 0.7116], ["O", 0.3316, 0.0713, 0.6867], ["O", 0.7994, 0.3735, 0.8011], ["O", 0.3052, 0.2396, 0.283], ["O", 0.0212, 0.9933, 0.6831], ["O", 0.5615, 0.874, 0.8139], ["O", 0.1174, 0.6067, 0.8579], ["Y", 0.8081, 0.0041, 0.4582], ["O", 0.9159, 0.4044, 0.5196], ["O", 0.4488, 0.3567, 0.7806], ["Y", 0.2247, 0.4288, 0.4342], ["O", 0.3212, 0.5935, 0.2651], ["O", 0.1099, 0.1868, 0.575], ["O", 0.0863, 0.4989, 0.4061], ["O", 0.1454, 0.6902, 0.3188], ["O", 0.7843, 0.92, 0.8988], ["O", 0.6511, 0.0418, 0.7121], ["O", 0.474, 0.6282, 0.5575], ["Y", 0.3381, 0.7325, 0.5631], ["O", 0.6857, 0.6352, 0.6385], ["Y", 0.8499, 0.8024, 0.7176], ["O", 0.7524, 0.9579, 0.2526], ["O", 0.4143, 0.7622, 0.368], ["Y", 0.2941, 0.3744, 0.8367], ["Y", 0.6734, 0.7451, 0.838], ["Y", 0.117, 0.1712, 0.3228], ["O", 0.3087, 0.3549, 0.5008], ["Y", 0.2205, 0.5485, 0.6913], ["Nb", 0.6415, 0.3945, 0.8049], ["Y", 0.4208, 0.1544, 0.6012], ["O", 0.7857, 0.4959, 0.4115], ["O", 0.023, 0.2339, 0.4737], ["Y", 0.8853, 0.5011, 0.7113], ["Y", 0.5364, 0.8181, 0.7174], ["O", 0.2653, 0.943, 0.2549], ["Y", 0.867, 0.3651, 0.4327], ["O", 0.2861, 0.1254, 0.5211], ["O", 0.1918, 0.1746, 0.412], ["O", 0.518, 0.3218, 0.3586], ["Y", 0.1919, 0.9051, 0.5091], ["O", 0.0057, 0.9784, 0.4955], ["Y", 0.6852, 0.469, 0.5719], ["Y", 0.3589, 0.8082, 0.2891], ["O", 0.7826, 0.0767, 0.554], ["Y", 0.7195, 0.4461, 0.3243], ["Y", 0.2319, 0.718, 0.4248], ["Y", 0.8459, 0.6837, 0.4578], ["Y", 0.4279, 0.4576, 0.32], ["Nb", 0.1526, 0.1604, 0.4897], ["O", 0.6653, 0.5249, 0.8551], ["O", 0.3276, 0.6261, 0.4745], ["Y", 0.6828, 0.1067, 0.7988], ["O", 0.834, 0.4558, 0.6283], ["O", 0.071, 0.7941, 0.4266], ["O", 0.7531, 0.8184, 0.5439], ["O", 0.2049, 0.3847, 0.3437], ["O", 0.023, 0.4284, 0.7298], ["Y", 0.9582, 0.9653, 0.5918], ["Y", 0.3101, 0.4047, 0.5898], ["O", 0.6875, 0.4814, 0.7358], ["O", 0.4422, 0.6316, 0.6639], ["O", 0.0801, 0.8731, 0.5903], ["O", 0.5954, 0.8932, 0.4737], ["O", 0.4406, 0.5986, 0.8713], ["O", 0.439, 0.4962, 0.4068], ["H", 0.8098, 0.9572, 0.2234], ["H", 0.319, 0.5688, 0.2265], ["H", 0.2191, 0.9384, 0.2207], ["H", 0.0097, 0.2356, 0.2294], ["H", 0.449, 0.605, 0.9117], ["H", 0.0651, 0.6424, 0.8744], ["H", 0.8013, 0.2024, 0.9114], ["H", 0.7401, 0.9699, 0.9088]]}, "definitions": "The barrier for holes is the channel's valence edge less the insulator's, and that for electrons is the insulator's conduction edge less the channel's. By our own rule, the glass's valence edge passes over one filled level for every 20 anions, which in oxides usually puts it 0.2 to 0.7 eV under the highest, and with nitrogen can put it further. Its conduction edge passes over up to as many empty levels that are spread over fewer than ten atoms.", "run_times": ["r²SCAN and HSE06 on the channel in our DFT code, 2 runs (3 to 12 atoms): 24 to 45 s each on 16 vCPUs (AMD EPYC, Intel Xeon).", "melt, quench and vibrations of the glass with PET-MAD, 6 runs (99 atoms): 1,892 to 1,961 s each on 4 vCPUs (AMD EPYC).", "r²SCAN relaxation of the glass in our DFT code, 6 runs (99 atoms): 139 to 394 s each on 16 vCPUs (AMD EPYC).", "levels of the glass in our DFT code, once with HSE06 and twice with dielectric-dependent PBE0, 6 runs (99 atoms): 186 to 513 s each on 16 vCPUs (AMD EPYC).", "melt and quench of the film with PET-MAD, 16 runs (126 atoms): 1,921 to 4,593 s each on 4 vCPUs (AMD EPYC).", "relaxation of the sheet on the film with PET-MAD and D3, 16 runs (162 atoms): 393 to 769 s each on 4 vCPUs (AMD EPYC, Intel Xeon).", "r²SCAN+rVV10 relaxation of the stack in our DFT code, 15 runs (162 atoms): 89 to 144 s each on 16 vCPUs (AMD EPYC, Intel Xeon).", "r²SCAN+rVV10 relaxation of the stack in our DFT code, with no result as it stopped with an error, 2 runs: 157 to 203 s each on 16 vCPUs (AMD EPYC)."]}